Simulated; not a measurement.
{"formula": "Th2CoSi2", "space_group": "C2/m", "property": "Bader charges", "method": {"name": "r²SCAN, with Bader's analysis of the density", "program": "our DFT code", "known_error": "In our tests on over 100 crystals, our DFT code's and VASP's mean charges of an element differed by 0.01 e in the median, and by about 0.3 e at most, in perchlorates, where our DFT code's match a calculation with all the electrons."}, "notes": ["Sites are numbered by element in the order of the structure's list, and are given only where an element's atoms differ by 0.05 e or more.", "A Bader charge is not an oxidation state: in a salt it's usually smaller, and in an alloy it also counts how the atoms share the space.", "Our own script averages the atoms' charges, and gives any maximum of the density on a bond between two like atoms of a non-metal or metalloid to those atoms.", "Electrons between the atoms, as in an electride, count as an atom's unless the density has a maximum there.", "The values leave out spin–orbit coupling.", "The remaining notes are on the crystal's structure and ground state.", "r²SCAN puts the magnetic metals Cr, Fe and Co too low in energy beside many of their compounds, so one that has been made can seem unstable, most of all where that element is among its competing phases.", "r²SCAN can give a metal moments that are too large, or that the real one lacks, and can choose the wrong order."], "caution": "The crystal's structure or ground state is in some doubt; see the notes after the results.", "structure": {"cell": {"a": 10.902, "b": 4.056, "c": 10.751, "beta": 116.84}, "sites": [["Th", "4i", 0.1069, 0, 0.3954], ["Th", "4i", 0.2913, 0, 0.8599], ["Co", "4i", 0.4504, 0, 0.1952], ["Si", "4i", 0.0348, 0, 0.9089], ["Si", "4i", 0.388, 0, 0.3779]], "relaxed_in": "r²SCAN", "starting_structure": "a calculated one from the Alexandria database"}, "values": {"mean_charges_e": {"Th": 1.51, "Co": -0.88, "Si": -1.07}, "charges_of_unlike_sites_e": {"Th1": 1.35, "Th2": 1.68, "Si1": -0.93, "Si2": -1.22}, "mean_basin_volumes_Å3": {"Th": 23.6, "Co": 16.7, "Si": 21.1}}, "ground_state": {"method": "r²SCAN", "program": "our DFT code", "energy_above_hull_meV_per_atom": 29, "magnetic_order": "antiferromagnetic", "kind_of_order_is_decided_in_this_method": false}, "notes_on_the_results": {"notes": ["The remaining notes are on the crystal's structure and ground state.", "The magnetic order is undecided, since the lowest states are too close to rank with confidence."]}, "run_times": {"this_property": ["Our DFT code, r²SCAN single point with Bader charges (20 atoms, 256 k-points, spin-polarised): 3.9 min on 16 vCPUs (Intel Xeon)."]}}